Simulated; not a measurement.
{"formula": "Er3Cu4Sn4", "space_group": "C2/m", "property": "orbital make-up of the electronic states", "method": {"name": "r²SCAN, with Löwdin's projections of the states", "program": "our DFT code", "known_error": "In our tests on 61 crystals, our DFT code and VASP agreed within 0.05 eV on a centre and 1 point on a share nine times in ten, but another choice of orbitals often changes a share by 10 to 60% of itself, and typically moves a centre by 0.1 eV, or by 0.3 for an early metal's d and 0.7 for a metal's p."}, "notes": ["Our DFT code projects the states on free atoms' orbitals, made orthogonal by Löwdin's method, and our own script averages over energy, so counts and shares are approximate.", "A shell's centre is the mean energy of the middle 80% of its filled states, over all its element's atoms, and its marks are the means around their 10% and 90% points. Its count includes its share of the bonds, so a formally empty shell has one too.", "Energies are from the Fermi level, and states are counted down to −12 eV, or −17 for Er 5d, Sn 5s and Sn 5p. A shell may have gaps between its marks, so its centre is a mean and needn't be a level. Weight in a distant band can pull a mark far out, and the centre too.", "Densities of states are of both spins, and are converged to about 5%, except beside narrow peaks and in dips. Those at the Fermi level are averaged over about 0.1 eV, so beside a steep edge they take in its tail.", "The rest of the states lies in shells that aren't named, such as most elements' outer s, or in no orbital, as between the atoms. Most metals' empty p shells aren't projected on, so their neighbours' counts and shares take in part of that weight.", "The d shell of Er is wide enough to take in part of the neighbours' states, so its weight in the filled states and at the Fermi level can be too high.", "These states are calculated without spin–orbit coupling, which would split Sn 5p.", "The remaining notes are on the crystal's structure and ground state.", "Er is calculated as trivalent, with its 4f electrons held in the core, so their moment and levels are left out. Its PAW file is pslibrary's, regenerated with an added f projector that was set by agreement with VASP.", "r²SCAN puts grey tin, the reference for Sn, about 0.1 eV per atom too far below white tin, the metal (against the real difference in Mehl et al., arXiv:2010.07168). So a metal's formation energy can be about 0.1 eV too high for each Sn atom, as our fit to measured intermetallics also finds, with a wide scatter. That changes its energy above the hull only where elemental Sn is a competing phase.", "The ground state's values with spin–orbit coupling are our DFT code's without it, plus the changes that VASP finds in r²SCAN, since our DFT code can't add it with our PAW files that hold 4f electrons in the core."], "values": {"filled_shells": {"Er 5d": {"electrons_per_atom": 2.2, "centre_eV": -2.51, "lower_mark_eV": -7.1, "upper_mark_eV": -0.5}, "Cu 3d": {"electrons_per_atom": 9.7, "centre_eV": -3.26, "lower_mark_eV": -4.0, "upper_mark_eV": -2.3}, "Sn 5s": {"electrons_per_atom": 1.4, "centre_eV": -7.99, "lower_mark_eV": -9.6, "upper_mark_eV": -3.5}, "Sn 5p": {"electrons_per_atom": 3.2, "centre_eV": -2.88, "lower_mark_eV": -5.6, "upper_mark_eV": -0.8}}, "states_at_the_fermi_level_per_eV_per_atom": 0.21, "mean_states_per_eV_per_atom_in_ranges_from_the_fermi_level": {"−1.5 to 0 eV": 0.49, "−0.3 to 0 eV": 0.24, "0 to 0.3 eV": 0.17, "0 to 1.5 eV": 0.28}, "shares_at_the_fermi_level_percent": {"Er 5d": 48, "Sn 5p": 30, "Cu 3d": 12, "Sn 5s": 2, "the rest": 8}, "states_at_the_fermi_level_per_eV_per_atom_of_its_element": {"Er 5d": 0.36, "Cu 3d": 0.066, "Sn 5s": 0.012, "Sn 5p": 0.17}}, "structure": {"cell": {"a": 16.008, "b": 4.399, "c": 6.91, "beta": 114.83}, "sites": [["Er", "2a", 0, 0, 0], ["Er", "4i", 0.1306, 0, 0.6464], ["Cu", "4i", 0.3151, 0, 0.6204], ["Cu", "4i", 0.3423, 0, 0.0207], ["Sn", "4i", 0.2173, 0, 0.1983], ["Sn", "4i", 0.4892, 0, 0.6923]], "relaxed_in": "r²SCAN", "starting_structure": "a calculated one from the Materials Project"}, "ground_state": {"method": "r²SCAN", "program": "our DFT code", "energy_above_hull_meV_per_atom": 17, "magnetic_order_without_4f_moments": "none"}, "notes_on_the_results": {"notes": ["Within 1.5 eV of the Fermi level the density of states, per eV and atom and averaged over about 0.1 eV, is highest (0.78) at the lower end of that range. Within 1.5 eV of the Fermi level it is lowest (0.16) at +0.20 eV."]}, "run_times": {"this_property": ["Our DFT code, r²SCAN single point with density of states (11 atoms, 486 k-points, 2,816-point k-mesh for the density of states): 96 s on 16 vCPUs (AMD EPYC)."]}}